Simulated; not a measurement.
{"formula": "ZrMnFeP2", "space_group": "I-4m2", "property": "magnetic ground state among collinear orders", "method": {"name": "r²SCAN", "program": "dft", "known_error": "On metals of V to Ni other than oxides and halides in our tests, it told rightly whether a magnet has a net moment or is an antiferromagnet in 82 of 96, made strong magnets' net moments 14% too large on average, and gave moments to 13 of 22 that have no magnetic order. Its competing phases and elements may have used any of our builds. Put on one zero, their energies agreed within 0.13 meV per atom in nine of ten, but about one magnetic run in fifty ended in another state."}, "notes": ["r²SCAN puts the magnetic metals Cr, Fe and Co too low in energy beside many of their compounds, so one that has been made can seem unstable, most of all where that element is among its competing phases."], "values": {"magnetic_order": "none", "kind_of_order_is_decided_in_this_method": true, "net_moment_μB_per_formula_unit": 0.0}, "structure": {"cell": {"a": 3.776, "c": 9.022}, "sites": [["Zr", "2a", 0, 0, 0], ["Mn", "2c", 0, 0.5, 0.25], ["Fe", "2d", 0, 0.5, 0.75], ["P", "4e", 0, 0, 0.3701]], "relaxed_in": "r²SCAN", "starting_structure": "a calculated one from the Alexandria database"}, "ground_state": {"method": "r²SCAN", "program": "dft", "energy_above_hull_meV_per_atom": 173}, "notes_on_the_results": {"notes": ["This is the lowest state found from 15 collinear starts. With the two compared states relaxed and with the full k-points, this state lies 104 meV per Mn or Fe atom below parallel spins."]}}